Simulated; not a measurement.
{"formula": "Ba3Au2", "space_group": "R-3c", "property": "optical response and colour of a metal", "method": {"name": "r²SCAN", "program": "dft", "known_error": "In our tests on 21 metals, its reflectance near 633 nm missed the measured one by 4 percentage points in the median, but by 19 to 28 in copper, TiN and AuAl₂, and in an earlier test by 38 in VN."}, "notes": ["The spectrum is that of independent particles, without local fields or spin–orbit coupling. The free electrons' damping isn't calculated, but taken as 0.1 eV. The transitions between bands are smeared by 0.1 eV, and their lifetimes, which would smooth peaks and dips, are left out.", "A reflectance is a flat surface's at normal incidence, and the colour is that of its mirror reflection in daylight. They and ε are means over polarisations. The film is free-standing and has that mean ε, and the sunlight is AM1.5G. The sphere is far smaller than the wavelength, and a value for a range is a mean over photon energy.", "r²SCAN puts the filled d bands of Au too high, so any transitions from them begin too low, in a true metal by some tenths of an eV.", "The lowest plasmon is taken as the first energy at which ε₁ rises through zero with an ε₂ under 2, or under 5 if that zero is sharp. The strongest peak of energy loss can lie far higher."], "caution": "The crystal's structure or ground state is in some doubt; see the notes after the results.", "values": {"unscreened_plasma_energy_of_free_electrons_eV": 2.01, "least_unscreened_plasma_energy_over_polarisations_eV": 1.86, "polarisation_of_plasmon_and_onset": "along c", "lowest_plasmon_eV": 3.15, "interband_onset_eV": null, "width_of_clear_window_above_plasmon_eV": 0.35, "reflectance_percent": {"450 nm": 59, "550 nm": 62, "633 nm": 67, "650 nm": 68}, "permittivity_at_633_nm": {"ε1": -8.1, "ε2": 6.8}, "interband_ε2": {"0.5 eV": 35, "0.75 eV": 27, "1 eV": 29, "1.25 eV": 24, "1.5 eV": 18, "2 eV": 6.3, "3 eV": 1.1, "5 eV": 4.3}, "plasmonic_quality_−ε1/ε2_at_633_nm": 1.2, "colour_CIELAB": {"L*": 84, "a*": 0, "b*": 6, "C*": 6}, "sunlight_absorbed_by_an_opaque_piece_percent": 41, "daylight_through_a_10_nm_film_percent": 57, "width_of_hyperbolic_range_eV": 0.0, "absorption_of_a_small_sphere_in_water_um2_per_um3": {"400 to 700 nm": 58, "700 to 1350 nm": 6.9}, "mean_interband_ε2_from_800_to_2500_nm": 26}, "structure": {"cell": {"a": 8.177, "c": 22.913}, "sites": [["Ba", "18e", 0.3217, 0, 0.25], ["Au", "12c", 0, 0, 0.1618]], "relaxed_in": "r²SCAN", "starting_structure": "a calculated one from the Alexandria database"}, "ground_state": {"method": "r²SCAN", "program": "dft", "energy_above_hull_meV_per_atom": 8, "magnetic_order": "none"}, "notes_on_the_results": {"notes": ["The free electrons' plasma energy is 2.01 eV (1.9 across c and 2.3 along c). The plasmon is given for light polarised along c, where the crystal conducts best. That polarisation's ε₁ first rises through zero at 0.61 eV, but with an ε₂ of 27 that is too damped to count as a plasmon. The lowest zero that is sharp, or has little loss, is the plasmon at 3.15 eV. By axis, the lowest plasmons are: 3.06 eV (a zero at 0.39 eV is too damped) across c and 3.15 eV (a zero at 0.61 eV is too damped) along c.", "Up to 8 eV, the mean ε₂ of the transitions between bands has a local peak of 5.8 at 5.4 eV. For light polarised along c, the ε₂ of the transitions between bands is already over 1 at 0.3 eV, the lowest energy that is looked at, so no onset is given. But it falls under 1 higher up. Counting only energies below 5 eV, it stays there longest from 2.88 eV, and that stretch ends at 3.50 eV. It stays under 1 from the plasmon up to 3.50 eV, which is a clear window of 0.35 eV.", "At 633 nm, by axis, ε is −6.6 + 7.1i across c and −11 + 6.1i along c. Depending on the polarisation, it reflects 62% across c and 77% along c, a contrast of 15 points.", "Between 0.5 and 5 eV, a small sphere of it in water absorbs with its most prominent peak at 2.68 eV, where its cross-section for each volume is 134 μm² per μm³ and ε is −2.9 + 1.5i. The sphere's plasmon needs ε₁ near −3.5 and a small ε₂.", "From 6.52 eV to 6.74 eV, ε₁ is negative for one polarisation and positive for another, and that is the widest of several such stretches. But to count as hyperbolic it has to be larger in size than ε₂ in both, and no such range is 0.05 eV wide. Within that stretch it comes nearest at 6.69 eV, where ε is −0.20 + 2.6i across c and 0.17 + 2.4i along c.", "The remaining notes are on the crystal's structure and ground state.", "The crystal lies 8 meV per atom above another structure of this formula, one from the Materials Project in space group R-3."]}, "run_times": {"this_property": ["r²SCAN single point with independent-particle optics (10 atoms, 162 k-points, 81-point k-mesh for the optics, 215 bands, k·p interpolation between the k-points): 1.8 min on 4 vCPUs (AMD EPYC)."]}}